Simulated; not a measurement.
{"material": "amorphous Ta₀.₈Nb₀.₂O₂.₅ on GaN", "family": "amorphous insulators on GaN and silicon carbide", "design": {"channel": "GaN", "host": "Ta", "guest": "Nb", "share": 0.2, "nitrogen": 0}, "what": "band alignment of amorphous Ta₀.₈Nb₀.₂O₂.₅ on GaN(0001)", "method": "The line-up is the mean of 10 stacks in r²SCAN, and the insulator's edges are the median of 6 vibrating cells in dielectric-dependent PBE0. All were quenched with the learned potential PET-MAD. The channel's edges are HSE06's, with spin–orbit coupling. The code is our DFT code, but for the channel's lattice and spin–orbit shift and the permittivity, which are VASP's. The interfaces are abrupt, with no interlayer. A stack has a gap if r²SCAN gives it over 0.3 eV at its one k-point. The others are averaged in, and the barriers are unsound if they are the majority. The optical permittivity is from r²SCAN in VASP.", "check_against_measurements": {"summary": "Barriers for holes were compared with 18 photoemission values from three groups, mostly of simple oxides on GaN. A change of insulator within one group's values was 0.63 eV off, against 1.03 eV for predicting no change, but among the metal oxides alone it was hardly better than predicting no change. Barriers for electrons failed the same check (1.6 eV off, no better than no change), and oxynitrides, the interface's own dipole and the other properties are unchecked.", "properties": {"barrier for holes": {"bar": "missed, with an error in a change of 0.63 eV, where 0.5 was allowed and predicting no change gives 1.03", "least_change_taken_as_resolved": "0.65 eV"}}, "failed": {"barrier for electrons": "an error in a change of 1.63 eV, against a bar of 0.50 and 1.60 for predicting no change"}}, "known_limit": "Against 12 measured cases on GaN and SiC, ten of this method's conduction edges were within about 0.8 eV, as often high as low. MgO's was about 3 eV too low, and that of an oxide of Al and Ti 1.5 eV too high. So a change in the barrier for electrons between insulators was no better than predicting none.", "caveats": ["By our own rule, a cell is partly crystallised if its cations' strongest Bragg peak is over half a perfect crystal's. Glassy ones have 0.15 to 0.4 of it, and some lie between.", "The hybrid's gaps of these glasses can miss those of real films by about 2 eV either way. Silica's is 9.9 eV against a measured 8.9 (Afanas'ev and Stesmans, 2000), and MgO's barriers on GaN are 2.3 eV for holes and 0.1 for electrons, against a measured 1.2 and 2.8 (Supardan and colleagues, 2019)."], "against_photoemission": "This very pair wasn't compared. In the check's Ta₂O₅ on GaN, the insulator's conduction edge over the channel's valence edge is 0.78 eV above one group's measured value, and the barrier for holes is 0.44 eV above one group's measured value. This design may miss by another amount.", "percent_of_stacks_with_a_gap": 100.0, "channel_gap_ev": 3.154, "values": {"electron_barrier_ev": 1.157, "hole_barrier_ev": 1.228, "insulator_gap_ev": 5.539, "density_g_cm3": 5.983, "optical_permittivity": 3.816}, "standard_errors_of_sampling": {"electron_barrier_ev": 0.112, "hole_barrier_ev": 0.097, "insulator_gap_ev": 0.114, "density_g_cm3": 0.094, "optical_permittivity": 0.07}, "partly_crystallised_but_counted_with_the_rest": {"stacks": "0 of 10", "cells_of_the_glass": "0 of 6"}, "definitions": "The barrier for holes is the channel's valence edge less the insulator's, and that for electrons is the insulator's conduction edge less the channel's. By our own rule, the glass's valence edge passes over one filled level for every 20 anions, which in oxides usually puts it 0.2 to 0.7 eV under the highest, and with nitrogen can put it further. Its conduction edge passes over up to as many empty levels that are spread over fewer than ten atoms.", "run_times": ["r²SCAN and HSE06 on the channel's crystal in our DFT code (4 atoms): 11 s on 16 vCPUs (Intel Xeon).", "melt, quench and vibrations of the glass with PET-MAD, 6 runs (105 atoms): 1,730 to 3,274 s each on 4 vCPUs (AMD EPYC).", "r²SCAN relaxation of the glass in our DFT code, 6 runs (105 atoms): 394 to 1,027 s each on 16 vCPUs (Intel Xeon).", "levels of the glass in our DFT code, once with HSE06 and twice with dielectric-dependent PBE0, 6 runs (105 atoms): 296 to 383 s each on 16 vCPUs (AMD EPYC).", "melt and quench of the insulator on the channel with PET-MAD, 10 runs (282 atoms): 1,090 to 1,834 s each on 16 vCPUs (AMD EPYC, Intel Xeon).", "r²SCAN relaxation of the stack in our DFT code, 10 runs (372 atoms): 410 to 1,244 s each on 16 vCPUs (AMD EPYC, Intel Xeon)."]}